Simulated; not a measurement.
{"formula": "C20H16F2Ge", "space_group": "Cc", "property": "electric field gradients and quadrupole couplings", "method": {"name": "r²SCAN+rVV10", "program": "dft", "known_error": "In our tests on 74 crystals, 83 quadrupole couplings of various elements lay typically 10% from the measured ones, and within 25% four times in five, though small ones can be far off."}, "notes": ["The gradients are for atoms at rest. Vzz is the tensor's principal value of largest size. A coupling is the size of eQVzz/h, for the isotope's tabulated quadrupole moment Q (Stone, IAEA, INDC(NDS)-0833, 2021). A site's number counts its element's sites in the structure's order.", "Our tests had no ²H. Where water or a CH₃, NH₃ or NH₄ group turns, a measured coupling is an average, and can be far smaller.", "The remaining notes are on the crystal's structure and ground state.", "In a crystal of molecules, the gap in r²SCAN+rVV10 was typically 35 to 45% narrower than by G₀W₀ in our tests."], "caution": "Some of these results are doubtful; see the notes after them.", "values": {"sites": {"Ge": {"Vzz_1e21_V_per_m2": 5.97, "asymmetry": 0.13, "Vzz_axis": "towards a neighbouring C", "isotope": "73Ge", "quadrupole_coupling_size_MHz": 28.3, "highest_NQR_line_MHz": 4.71}, "C1": {"Vzz_1e21_V_per_m2": 2.98, "asymmetry": 0.1}, "C2": {"Vzz_1e21_V_per_m2": 3.15, "asymmetry": 0.06}, "C3": {"Vzz_1e21_V_per_m2": 3.18, "asymmetry": 0.09}, "C4": {"Vzz_1e21_V_per_m2": 3.06, "asymmetry": 0.12}, "C5": {"Vzz_1e21_V_per_m2": 2.73, "asymmetry": 0.22}, "C6": {"Vzz_1e21_V_per_m2": 3.16, "asymmetry": 0.02}, "C7": {"Vzz_1e21_V_per_m2": 2.74, "asymmetry": 0.17}, "C8": {"Vzz_1e21_V_per_m2": 3.04, "asymmetry": 0.09}, "C9": {"Vzz_1e21_V_per_m2": 2.93, "asymmetry": 0.21}, "C10": {"Vzz_1e21_V_per_m2": 4.08, "asymmetry": 0.85}, "C11": {"Vzz_1e21_V_per_m2": 2.94, "asymmetry": 0.2}, "C12": {"Vzz_1e21_V_per_m2": 3.2, "asymmetry": 0.1}, "C13": {"Vzz_1e21_V_per_m2": 3.02, "asymmetry": 0.12}, "C14": {"Vzz_1e21_V_per_m2": 3.23, "asymmetry": 0.02}, "C15": {"Vzz_1e21_V_per_m2": 3.09, "asymmetry": 0.05}, "C16": {"Vzz_1e21_V_per_m2": 2.75, "asymmetry": 0.22}, "C17": {"Vzz_1e21_V_per_m2": 2.97, "asymmetry": 0.19}, "C18": {"Vzz_1e21_V_per_m2": 4.77, "asymmetry": 0.73}, "C19": {"Vzz_1e21_V_per_m2": 3.22, "asymmetry": 0.09}, "C20": {"Vzz_1e21_V_per_m2": 3.21, "asymmetry": 0.06}, "H1": {"Vzz_1e21_V_per_m2": 2.84, "asymmetry": 0.06, "isotope": "2H", "quadrupole_coupling_size_MHz": 0.196, "highest_NQR_line_MHz": 0.15}, "H2": {"Vzz_1e21_V_per_m2": 2.91, "asymmetry": 0.06, "isotope": "2H", "quadrupole_coupling_size_MHz": 0.201, "highest_NQR_line_MHz": 0.154}, "H3": {"Vzz_1e21_V_per_m2": 2.87, "asymmetry": 0.05, "isotope": "2H", "quadrupole_coupling_size_MHz": 0.198, "highest_NQR_line_MHz": 0.151}, "H4": {"Vzz_1e21_V_per_m2": 2.83, "asymmetry": 0.07, "isotope": "2H", "quadrupole_coupling_size_MHz": 0.195, "highest_NQR_line_MHz": 0.15}, "H5": {"Vzz_1e21_V_per_m2": 2.85, "asymmetry": 0.12, "isotope": "2H", "quadrupole_coupling_size_MHz": 0.197, "highest_NQR_line_MHz": 0.154}, "H6": {"Vzz_1e21_V_per_m2": 2.82, "asymmetry": 0.07, "isotope": "2H", "quadrupole_coupling_size_MHz": 0.195, "highest_NQR_line_MHz": 0.15}, "H7": {"Vzz_1e21_V_per_m2": 2.88, "asymmetry": 0.06, "isotope": "2H", "quadrupole_coupling_size_MHz": 0.199, "highest_NQR_line_MHz": 0.152}, "H8": {"Vzz_1e21_V_per_m2": 2.9, "asymmetry": 0.06, "isotope": "2H", "quadrupole_coupling_size_MHz": 0.201, "highest_NQR_line_MHz": 0.153}, "H9": {"Vzz_1e21_V_per_m2": 2.89, "asymmetry": 0.07, "isotope": "2H", "quadrupole_coupling_size_MHz": 0.2, "highest_NQR_line_MHz": 0.153}, "H10": {"Vzz_1e21_V_per_m2": 2.87, "asymmetry": 0.05, "isotope": "2H", "quadrupole_coupling_size_MHz": 0.198, "highest_NQR_line_MHz": 0.151}, "H11": {"Vzz_1e21_V_per_m2": 2.82, "asymmetry": 0.07, "isotope": "2H", "quadrupole_coupling_size_MHz": 0.195, "highest_NQR_line_MHz": 0.149}, "H12": {"Vzz_1e21_V_per_m2": 2.86, "asymmetry": 0.07, "isotope": "2H", "quadrupole_coupling_size_MHz": 0.198, "highest_NQR_line_MHz": 0.152}, "H13": {"Vzz_1e21_V_per_m2": 2.81, "asymmetry": 0.07, "isotope": "2H", "quadrupole_coupling_size_MHz": 0.194, "highest_NQR_line_MHz": 0.149}, "H14": {"Vzz_1e21_V_per_m2": 2.89, "asymmetry": 0.04, "isotope": "2H", "quadrupole_coupling_size_MHz": 0.2, "highest_NQR_line_MHz": 0.151}, "H15": {"Vzz_1e21_V_per_m2": 2.85, "asymmetry": 0.05, "isotope": "2H", "quadrupole_coupling_size_MHz": 0.197, "highest_NQR_line_MHz": 0.15}, "H16": {"Vzz_1e21_V_per_m2": 2.88, "asymmetry": 0.06, "isotope": "2H", "quadrupole_coupling_size_MHz": 0.199, "highest_NQR_line_MHz": 0.152}, "F1": {"Vzz_1e21_V_per_m2": 28.1, "asymmetry": 0.14}, "F2": {"Vzz_1e21_V_per_m2": 28.1, "asymmetry": 0.1}}}, "structure": {"cell": {"a": 9.995, "b": 28.742, "c": 7.167, "beta": 128.65}, "sites": [["Ge", "4a", 0.0026, 0.139, 0.004], ["C", "4a", 0.0283, 0.0757, 0.3437], ["C", "4a", 0.1054, 0.3929, 0.7812], ["C", "4a", 0.1026, 0.4414, 0.7803], ["C", "4a", 0.1106, 0.0433, 0.5286], ["C", "4a", 0.1173, 0.0974, 0.2758], ["C", "4a", 0.1561, 0.1715, 0.791], ["C", "4a", 0.1678, 0.172, 0.9957], ["C", "4a", 0.2221, 0.3691, 0.9942], ["C", "4a", 0.2159, 0.466, 0.9916], ["C", "4a", 0.2227, 0.3144, 0.4707], ["C", "4a", 0.2643, 0.1992, 0.7782], ["C", "4a", 0.2819, 0.0323, 0.6462], ["C", "4a", 0.2938, 0.1994, 0.1904], ["C", "4a", 0.2905, 0.0872, 0.4003], ["C", "4a", 0.3324, 0.4421, 0.2044], ["C", "4a", 0.3367, 0.3936, 0.2075], ["C", "4a", 0.3727, 0.055, 0.5854], ["C", "4a", 0.3803, 0.313, 0.5387], ["C", "4a", 0.384, 0.2278, 0.9692], ["C", "4a", 0.4013, 0.2272, 0.1774], ["H", "4a", 0.016, 0.3738, 0.6162], ["H", "4a", 0.0107, 0.4597, 0.6145], ["H", "4a", 0.0418, 0.0269, 0.5823], ["H", "4a", 0.0609, 0.1499, 0.6395], ["H", "4a", 0.1605, 0.287, 0.4947], ["H", "4a", 0.2225, 0.3313, 0.9937], ["H", "4a", 0.2146, 0.5038, 0.9922], ["H", "4a", 0.2535, 0.1988, 0.6179], ["H", "4a", 0.3076, 0.1996, 0.3532], ["H", "4a", 0.3431, 0.0059, 0.7842], ["H", "4a", 0.3624, 0.1042, 0.3527], ["H", "4a", 0.421, 0.4614, 0.3686], ["H", "4a", 0.3944, 0.4161, 0.753], ["H", "4a", 0.4635, 0.2509, 0.9565], ["H", "4a", 0.4976, 0.2486, 0.3283], ["H", "4a", 0.5073, 0.0475, 0.6793], ["F", "4a", 0.1248, 0.3524, 0.3611], ["F", "4a", 0.4697, 0.2728, 0.6491]], "relaxed_in": "r²SCAN+rVV10", "starting_structure": "a measured one from the Crystallography Open Database"}, "ground_state": {"method": "r²SCAN+rVV10", "program": "dft", "energy_above_hull_meV_per_atom": 251, "magnetic_order": "none"}, "notes_on_the_results": {"notes": ["Among the atoms of Ge, Vzz lies along 2 different directions.", "By Löwdin's projections, Ge's p orbital along the axis of Vzz holds 0.68 electrons, and the two across it 0.71 each on average. These counts move charge from anions to cations, so they compare only between sites with like neighbours, and to about 0.03 electron. In our tests an imbalance of under 0.2 electron followed the gradient poorly.", "Where the asymmetry is near 1, Vzz's sign and axis say little.", "The remaining notes are on the crystal's structure and ground state.", "Its volume ends 5% smaller than in the measured structure from which it began. The calculation leaves out thermal and zero-point expansion."]}, "run_times": {"this_property": ["r²SCAN+rVV10 single point with electric field gradients (78 atoms, 60 k-points): 25 s on 16 vCPUs (AMD EPYC).", "r²SCAN+rVV10 single point (78 atoms, 60 k-points): 2.4 min on 16 vCPUs (Intel Xeon).", "Together these used 45 vCPU-minutes."]}}